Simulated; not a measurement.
{"formula": "Ag3PtF7", "space_group": "Cm", "property": "elastic stiffness", "method": {"name": "r²SCAN, from the stresses under strains of about 1% with the atoms relaxed, at 0 K", "program": "dft", "known_error": "In our tests of r²SCAN on semiconductors and insulators without moments, the bulk modulus was typically 6% from the measured one (167 crystals), and the shear modulus 4%, mostly too high (57)."}, "notes": ["The constants are the independent ones, in Voigt's notation, with x along a and y in the plane of a and b.", "The first three moduli are a polycrystal's, as Hill's means of Reuss's and Voigt's bounds, and they give the sound speeds and the Debye temperature. The hydrostatic bulk modulus is a single crystal's, in the limit of zero pressure. The minimum conductivity is Cahill's estimate of what vibrations alone would carry in the same solid fully disordered, at high temperature, and isn't the crystal's.", "An elastically stable crystal can still have unstable vibrations.", "The values leave out spin–orbit coupling.", "The remaining notes are on the crystal's structure and ground state.", "r²SCAN puts Cu's and Ag's filled d levels too high, so such a compound's gap is typically 1 to 2 eV too narrow, and can close."], "caution": "Some of these results are doubtful; see the notes after them.", "values": {"bulk_modulus_GPa": 47.9, "shear_modulus_GPa": 10.1, "young_modulus_GPa": 28.2, "poisson_ratio": 0.4, "elastically_stable": true, "elastic_constants_GPa": {"C11": 55.7, "C12": 42.2, "C13": 41.0, "C22": 61.0, "C23": 44.9, "C33": 64.5, "C44": 11.9, "C55": 17.3, "C66": 13.0, "C15": 10.2, "C25": -5.3, "C35": -1.2, "C46": -3.7}, "density_g_per_cm3": 6.8, "hydrostatic_bulk_modulus_GPa": 47.3, "bulk_modulus_bounds_GPa": [47.3, 48.6], "shear_modulus_bounds_GPa": [8.2, 12.0], "universal_anisotropy_index": 2.4, "bulk_over_shear_modulus": 4.76, "young_moduli_along_x_y_z_GPa": [13.2, 16.6, 27.1], "linear_compressibilities_along_x_y_z_per_TPa": [13.2, 3.15, 4.76], "longitudinal_sound_speed_km_per_s": 3.0, "transverse_sound_speed_km_per_s": 1.22, "mean_sound_speed_km_per_s": 1.38, "debye_temperature_K": 168, "minimum_lattice_thermal_conductivity_W_per_m_K": 0.51}, "structure": {"cell": {"a": 8.013, "b": 7.73, "c": 5.826, "beta": 118.15}, "sites": [["Ag", "2a", 0, 0, 0], ["Ag", "4b", 0.0078, 0.2309, 0.4014], ["Pt", "2a", 0.5022, 0, 0.9139], ["F", "2a", -0.0004, 0, 0.6179], ["F", "2a", 0.3703, 0, 0.1242], ["F", "2a", 0.6438, 0, 0.7187], ["F", "4b", 0.1605, 0.3144, 0.1427], ["F", "4b", 0.347, 0.1829, 0.6854]], "relaxed_in": "r²SCAN", "starting_structure": "a calculated one from the Alexandria database"}, "ground_state": {"method": "r²SCAN", "program": "dft", "energy_above_hull_meV_per_atom": 22, "magnetic_order": "none"}, "notes_on_the_results": {"notes": ["The crystal is so anisotropic that its polycrystal's shear modulus, and what follows from that, is only a rough guide.", "The remaining notes are on the crystal's structure and ground state.", "The crystal's relaxation moved far from the starting structure."]}, "run_times": {"this_property": ["r²SCAN relaxation in a fixed cell for the elastic constants, 9 runs (11 atoms, 120 k-points): from 10 s (1 step) to 22 s (6 steps) on 16 vCPUs (AMD EPYC), summing to 2.5 min."]}}